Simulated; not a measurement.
{"formula": "BaCaIr2N2", "space_group": "P-4m2", "property": "relaxed structure and formation energy", "method": {"name": "r²SCAN", "program": "our DFT code", "known_error": "On compounds other than oxides and halides in our tests, it missed measured formation enthalpies by 0.06 eV per atom and volumes by 1.6% on average. Its competing phases and elements may have used any of our builds. Put on one zero, their energies agreed within 0.13 meV per atom in nine of ten, but about one magnetic run in fifty ended in another state."}, "notes": ["A learned potential took the relaxation's first steps, and DFT finished it. No distortion of lower symmetry was looked for, except any that an order of spins or orbitals brings, so the crystal may be unstable against one.", "The values with spin–orbit coupling rest on a further run, with no atom moved. All the others leave it out. In our tests on six compounds, our DFT code and VASP differed by 0.01 eV per atom on average in the coupling's effect on the formation energy.", "The hull is built from a list of measured and predicted phases of these elements, in the same method. Most of those were relaxed by a learned potential and then loosely by DFT, which in a few left the potential's cell as it was.", "In our tests the cohesive energies of 22 transition metals missed by 0.4 eV per atom on average, and a compound carries its elements' errors in proportion.", "The states at the Fermi level are averaged over about 0.1 eV.", "The formation energy is relative to bcc Ba, fcc Ca, fcc Ir and N₂ molecules.", "Our list of phases has no other structure of this formula, so none was compared."], "structure": {"cell": {"a": 3.75, "c": 7.903}, "sites": [["Ba", "1a", 0, 0, 0], ["Ca", "1d", 0, 0, 0.5], ["Ir", "2f", 0.5, 0.5, 0.2841], ["N", "2g", 0, 0.5, 0.2826]], "relaxed_in": "r²SCAN", "before_relaxation": {"source": "a calculated one from the Open Quantum Materials Database", "space_group": "P-4m2", "cell": {"a": 3.773, "c": 7.9}, "sites": [["Ba", "1a", 0, 0, 0], ["Ca", "1d", 0, 0, 0.5], ["Ir", "2f", 0.5, 0.5, 0.2865], ["N", "2g", 0, 0.5, 0.2835]]}}, "values": {"formation_energy_eV_per_atom": -0.722, "energy_above_hull_meV_per_atom": 7, "cohesive_energy_eV_per_atom": 5.38, "band_gap_eV": 0.0, "states_at_fermi_level_per_eV_per_atom": 0.28, "unenhanced_sommerfeld_coefficient_mJ_per_K2_per_mol_of_atoms": 0.66, "density_g_per_cm3": 8.81, "volume_Å3_per_atom": 18.53, "magnetic_order": "none", "formation_energy_with_spin_orbit_eV_per_atom": -0.711, "band_gap_with_spin_orbit_eV": 0.0, "states_at_fermi_level_with_spin_orbit_per_eV_per_atom": 0.31, "dimensions_of_bonding": 3, "is_polar": false, "nearest_neighbours_Å": {"Ir–N": 1.88, "Ca–N": 2.54, "Ba–N": 2.92}, "neighbours": {"Ba": "4 N at 2.92 Å and 8 Ir at 3.47 Å", "Ca": "4 N at 2.54 Å and 8 Ir at 3.15 Å [CaN₄ tetrahedron, angles 95 to 117°]", "Ir": "2 N at 1.88 Å (179° apart), 4 Ca at 3.15 Å, 1 Ir at 3.41 Å and 4 Ba at 3.47 Å", "N": "2 Ir at 1.88 Å (179° apart), 2 Ca at 2.54 Å and 2 Ba at 2.92 Å [NIr₂Ca₂Ba₂ octahedron, angles 80 to 95°]"}, "shortest_distances_of_other_pairs_Å": {"Ba–Ba": 3.75, "Ca–Ca": 3.75, "Ba–Ca": 3.95}, "lowest_mixture_of_other_formulas": [{"formula": "BaIrN", "space_group": "P4/mmm", "share_of_atoms": 0.5, "formation_energy_eV_per_atom": -0.702, "structure_is_from": "our own calculations"}, {"formula": "CaIrN", "space_group": "P4_2/mmc", "share_of_atoms": 0.5, "formation_energy_eV_per_atom": -0.755, "structure_is_from": "OQMD"}], "energy_above_that_mixture_meV_per_atom": 7}, "notes_on_the_results": {"notes": ["Through its 4 N, Ba shares edges with 2 Ca, and corners with 4 Ba (Ba–N–Ba 80°) and 4 Ca. Through its 4 N, Ca shares edges with 2 Ba, and corners with 4 Ba and 4 Ca (Ca–N–Ca 95°). That count leaves out Ir.", "The relaxed crystal is itself among the listed phases, one from OQMD.", "No lower state came from starting with parallel spins."]}, "run_times": {"relaxation_and_ground_state": ["The learned potential PET-MAD, first guess at the structure, which DFT may not use (6 atoms): 11 s on 4 vCPUs (AMD EPYC).", "Our DFT code, r²SCAN single point, 5 runs (6 atoms): from 7 s (294 k-points, light settings) to 14 s (784 k-points) on 4 vCPUs (AMD EPYC), summing to 53 s.", "Our DFT code, r²SCAN relaxation (6 atoms, 384 k-points, 6 steps): 18 s on 4 vCPUs (AMD EPYC).", "Our DFT code, r²SCAN relaxation (6 atoms, 784 k-points, 4 steps): 10 s on 16 vCPUs (AMD EPYC).", "Our DFT code, r²SCAN single point with band energies (6 atoms, 384 k-points, bands at 205 k-points): 19 s on 4 vCPUs (AMD EPYC).", "Our DFT code, r²SCAN single point with density of states (6 atoms, 216 k-points, 1,728-point k-mesh for the density of states): 23 s on 4 vCPUs (AMD EPYC).", "Our DFT code, r²SCAN+SOC single point with density of states (6 atoms, 216 k-points, 1,728-point k-mesh for the density of states): 22 s on 16 vCPUs (AMD EPYC).", "Together these used 17 vCPU-minutes."]}}